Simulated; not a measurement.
{"property": "capture of carriers at a defect's level", "host": "crystalline InGaZnO₄, with Ga and Zn ordered in rows", "formula": "InGaZnO4", "space_group": "P2/m", "defect": "a vacancy of Ga next to a vacancy of O", "symbol": "v_Ga–v_O", "level": "(+2/+1)", "lies_on": "site 1 of O's 4 kinds (2 Ga and 2 Zn at a mean 1.99 Å in the crystal)", "method": "Every value is calculated by DFT, and not measured, in our plane-wave PAW DFT code. Each is under its method's name: the screened hybrid HSE06; DD-r²SCAN, which is r²SCAN with a share of 1/ε∞ = 0.247 of unscreened exact exchange; the middle-range hybrid HISS; or plain r²SCAN, whose gap is too narrow. The cell has 168 sites, on r²SCAN's lattice, with one mean-value k-point and smooth cutoffs centred on 510 eV (HSE06 and HISS) and 540 eV (DD-r²SCAN and r²SCAN). Each charge's start came from a search of many sites, shapes and spins in r²SCAN and HSE06, on an earlier build. HSE06 relaxed those starts. To find two states that a downhill path joins, one charge's structure is then given the other charge and relaxed. Each method relaxed both states at those spins, and followed each along the line through the minima, with closed shells kept unpolarised. Lower electronic states were searched for at both minima's structures, and not at the other points. The points take a looser SCF tolerance than the default, which moved a test's energy by under 0.2 meV. Where the carrier leaves its orbital on the defect, the difference of the two curves is extended as a straight line. Levels have Kumagai and Oba's correction (Phys. Rev. B 89, 195205), and count from that method's own band edges. The ions beyond the cell are added, as a second vibration that a point charge displaces, to the relaxation energies, Huang–Rhys factors, light, barriers and cross-sections. Cross-sections follow Alkauskas, Yan and Van de Walle (Phys. Rev. B 90, 075202), on each method's anharmonic curves. All take HSE06's electron–phonon coupling with the bands within 26 meV of the edge, uncorrected for the cell's charge, and a point charge's Sommerfeld factor at HSE06's harmonic mean mass. That analysis is by our own code. There is no spin–orbit coupling, dispersion term, vibrational entropy or narrowing of the gap by vibrations.", "lab_check": {"result": "This kind missed most of the marks that were set before it was compared with measurements. Only its levels passed. The figures are HSE06's, mostly for Si, Ge and GaN, and no gate oxide or silicon nitride was checked.", "levels": "Passed in HSE06 and DD-r²SCAN, and missed in the other two. 55 of 57 were found, and missed by 0.13 eV on average (10% of the gap), and by up to 0.67. DD-r²SCAN's missed by 0.13, HISS's by 0.18 and r²SCAN's by 0.28. Differences within a host missed by 0.14 eV, which is 90% of their mean size, though those over 0.2 eV had the right sign in 93% of pairs. The only three in oxides (Ga₂O₃ and ZnO) were all about 0.4 eV too shallow (34 to 71% of their depth). HSE06's gaps of GaN and AlN are 8% too narrow, and the other hybrids' 5 to 16% too wide. Oxides' gaps may be further off.", "relaxation_energies": "Missed. 20 were too large by 0.17 eV on average (53% of the measured mean), as an offset and not a factor, and the other hybrids' were larger still. In GaN about 0.07 eV of that comes from how the measured ones are defined. Changes within a host were good to 28%, and those over 0.1 eV had the right sign in 96% of pairs. Ten phonon energies were 37% too low, largely as they leave out the ions beyond the cell.", "light": "Missed. All 16 energies were too low, by 0.45 eV on average (17%; DD-r²SCAN's missed by 12% and HISS's by 11%) and by up to 1.3 in ZnO, though changes over 0.2 eV within a host all had the right sign. Ten widths in GaN were within 11% on average, but their order was unreliable.", "cross_sections": "Missed badly. 30 of 44 got a value. The 16 that release under three times their relaxation energy were off by a median factor of 10, and by up to 10⁵. The other 14 were off by a median factor of about 6,000, and by up to 10¹⁰ or more, nearly all too low, as were all 7 at attractive centres.", "barriers": "Missed. The cross-sections' own had a value for only 11, which missed by 0.02 eV on average, or as much as their size. Of the 16 classical barriers on the curves, 8 were under 0.1 eV, and the rest were 0.12 to 2.3 eV. So a high barrier or a small cross-section here doesn't show that the real capture is slow."}, "known_error": "A random sample, of 69 levels of 25 defects, was repeated in HSE06 in a cell about twice as large, at one k-point. In gaps over 2 eV the levels moved by 0.3% of the gap on average, the relaxation energies by 1.5% of their mean and the barriers by 5% of theirs. In narrower gaps those were 1.3%, 7% and 27%, the last mostly in a few cases. Cross-sections typically moved under twofold, but at worst by over 10⁵ (in Ge). By the later, fuller set of those repeats, about one in nine distances between the minima, and one in seven Huang–Rhys factors, moved by 10% or more. Searching 26 crossings in all coordinates changed their barriers by about 20% of their mean, and lowered 5 by over 0.1 eV. In a small cell, VASP's HSE06 repeated 172 sums of the two relaxation energies to 0.3% of their mean in the wider gaps, and to 0.5% in the narrower. In one more it ended in another electronic state, and was 55% higher. A barrier that rests on an extended curve is rough. Searching 61 defects again, with three times the random moves, found a lower state at 7 of their 183 stable charges (4%).", "definitions": "Q is the mass-weighted distance along the straight line from the higher charge's minimum (x = 0) to the lower's (x = 1). A charge's relaxation energy is its energy at the other's structure above its own minimum. Its phonon energy is from the cell's curvature along Q about that minimum, and its Huang–Rhys factor counts the phonons in its relaxation. A barrier on the curves is the least classical energy at which the two states meet, with the carrier at its band's edge. Tunnelling or a crossing off the line can make a real activation energy far lower, and a repulsive centre's field adds to it. Marcus's is (released − λ)²/4λ, for the mean relaxation energy λ, where the two are within twofold. A capture is inverted if it releases more than the final charge's relaxation energy. Light's energies are vertical ones, between the level and that band's edge. They're given where they lie in the gap and both charges keep the carrier on the defect, and don't show that it glows. A width is at half height, for a Gaussian. It takes one vibration along the line for all those in the cell, and so is narrower than they would give wherever soft and stiff ones both take part. A cross-section is for direct capture by many phonons alone, into one final structure, and is the coefficient over √(3kT/m), with the density-of-states mass. It leaves out capture through excited or hydrogen-like states, other vibrations, Auger capture and light, so a real one can be far larger. The carrier is taken to be in its band, though many oxides trap holes by themselves. A host's atom between the sites, with an empty site beside it, has sometimes just swung aside by about 1 Å, with its bonds whole. A small v is a vacancy.", "notes_with_values_in_HSE06_unless_they_name_another_method": ["Some of these results are doubtful; see the notes after them."], "band_gap_eV": {"HSE06": 3.02, "DD-r²SCAN": 4.08, "HISS": 4.04, "r²SCAN": 1.79}, "level_above_valence_band_eV": {"HSE06": 0.33, "DD-r²SCAN": 1.0, "HISS": 0.92}, "distance_between_the_minima_u½Å": {"HSE06": 2.98, "DD-r²SCAN": 3.04, "HISS": 3.09}, "longest_move_of_an_atom_Å": {"HSE06": 0.15, "DD-r²SCAN": 0.15, "HISS": 0.15}, "part_of_each_relaxation_energy_from_ions_beyond_the_cell_eV": 0.26, "states": [{"charge": 2, "net_spin_μB": 1, "structure_in_HSE06": "A 5-fold site of Ga is empty. A 4-fold site of O is empty. The two empty sites are 1.87 Å apart.", "relaxation_is_a_rough_one_from_an_extended_curve_in": "HSE06", "relaxation_energy_eV": {"HSE06": 0.93, "DD-r²SCAN": 1.1, "HISS": 1.2}, "phonon_energy_meV": {"HSE06": 26, "DD-r²SCAN": 27, "HISS": 28}, "Huang_Rhys_factor": {"HSE06": 30.0, "DD-r²SCAN": 34.0, "HISS": 37.0}}, {"charge": 1, "net_spin_μB": 2, "structure_in_HSE06": "A 5-fold site of Ga is empty. A 4-fold site of O is empty. The two empty sites are 1.87 Å apart.", "relaxation_energy_eV": {"HSE06": 0.99, "DD-r²SCAN": 1.18, "HISS": 1.28}, "phonon_energy_meV": {"HSE06": 29, "DD-r²SCAN": 31, "HISS": 32}, "Huang_Rhys_factor": {"HSE06": 29.0, "DD-r²SCAN": 34.0, "HISS": 36.0}}], "electron_capture": {"reaction": "v_Ga–v_O(+2) + e⁻ → v_Ga–v_O(+1)", "centre": "attractive", "energy_released_eV": {"HSE06": 2.69, "DD-r²SCAN": 3.08, "HISS": 3.12}, "barrier_rests_on_an_extended_curve_in": "HSE06, DD-r²SCAN and HISS", "barrier_on_the_curves_eV": {"HSE06": "0.5 to 0.9, by whether the extension is straight or follows the carrier's eigenvalue, whose 0.5 is usually the nearer", "DD-r²SCAN": "0.6 to 0.8, by whether the extension is straight or follows the carrier's eigenvalue"}, "Marcus's_barrier_eV": {"HSE06": 0.78, "DD-r²SCAN": 0.82, "HISS": 0.71}, "emitted_light_eV": {"HSE06": 1.7, "DD-r²SCAN": 1.9, "HISS": 1.84}, "its_width_at_0_K_eV": {"HSE06": 0.43, "DD-r²SCAN": 0.49, "HISS": 0.51}, "doubts_on_the_cross_section": "An attractive centre often captures much faster through its hydrogen-like states.", "direct_multiphonon_cross_section_at_300_K_cm²": {"HISS": 2.7e-21}, "in_HSE06": {"coupling_eV_per_u½Å": 0.048, "coupling_taken_at": "v_Ga–v_O(+2)", "Sommerfeld_factor_at_300_K": 14.0}}, "hole_capture": {"reaction": "v_Ga–v_O(+1) + h⁺ → v_Ga–v_O(+2)", "centre": "repulsive", "energy_released_eV": {"HSE06": 0.33, "DD-r²SCAN": 1.0, "HISS": 0.92}, "barrier_on_the_curves_eV": {"DD-r²SCAN": 0.0, "HISS": 0.02}, "Marcus's_barrier_eV": {"HSE06": 0.11, "DD-r²SCAN": 0.0, "HISS": 0.02}, "absorbed_light_that_frees_the_carrier_eV": {"HSE06": 1.32, "DD-r²SCAN": 2.19, "HISS": 2.2}, "doubts_on_the_cross_section": "The coupling along the line is very weak, as it is where symmetry forbids it, so other vibrations, or a band just past the edge, may carry the capture.", "direct_multiphonon_cross_section_at_300_K_cm²": {"HSE06": 5e-22, "DD-r²SCAN": 3.5e-20, "HISS": 1.8e-20}, "its_range_among_the_hybrids_in_decades": 1.8, "in_HSE06": {"coupling_eV_per_u½Å": 0.0015, "coupling_taken_at": "v_Ga–v_O(+2)", "Sommerfeld_factor_at_300_K": 0.00055, "coefficient_at_300_K_cm³_per_s": 4e-15, "cross_section_cm²": {"150 K": 7.3e-24, "450 K": 3.5e-21}, "its_activation_energy_near_300_K_eV": 0.14}}, "agreement_between_methods": {"the_level_lies": {"in the gap's lower half": "HSE06, DD-r²SCAN and HISS"}, "the_electron's_capture_is": {"inverted": "HSE06, DD-r²SCAN and HISS"}, "the_hole's_capture_is": {"not inverted": "HSE06, DD-r²SCAN and HISS"}, "range_of_λ_among_the_hybrids_as_percent_of_its_mean": 25}, "atoms_in_HSE06": {"orbital_that_takes_the_carrier": "By Löwdin's projections at x = 0.5 and one k-point, which can make like atoms differ, it has 74% on O3 (mostly p), 7% on O8 (mostly p) and 6% on O7 (mostly p), and 4% on the half of the atoms that is furthest from the defect.", "bonds_and_near_distances_that_change_most_Å_from_+2_to_+1": ["Zn3–O1 2.477 → 2.331", "Zn4–O2 2.488 → 2.349", "In1–O3 2.259 → 2.125", "In3–O3 2.238 → 2.111", "O3–In2 2.238 → 2.112", "O2–O3 2.993 → 3.106", "O3–O1 3.000 → 3.108", "O9–In1 2.158 → 2.247", "O2–O1 3.630 → 3.702"], "shortest_distances_between_a_vacancy's_neighbours_Å": ["O–O 2.96 → 2.95 (2.72 in the perfect crystal)", "O–O 2.97 → 2.96 (2.72 in the perfect crystal)", "O–O 2.99 → 3.11 (2.85 in the perfect crystal)", "O–O 3.00 → 3.11 (2.85 in the perfect crystal)", "Ga–Zn 3.49 → 3.49 (3.19 in the perfect crystal)", "Zn–Ga 3.49 → 3.49 (3.19 in the perfect crystal)"], "columns": "atom | place at x = 0, in Å from the defect's middle | move to x = 1, in Å | moments at x = 0 and 1, in μB | Bader charges likewise", "nearest_atoms": ["O1 | -2.53 0.63 0.03 | -0.04 0.02 -0.12 | 0.79 0.77 | -0.78 -0.80", "O2 | -0.74 -2.53 0.04 | 0.01 -0.04 -0.12 | 0.79 0.78 | -0.78 -0.79", "O3 | -0.82 -0.49 2.23 | -0.02 0.00 0.00 | -0.82 0.04 | -0.77 -1.26", "Zn1 | 2.69 -0.59 0.23 | -0.01 0.00 0.00 | 0.00 0.00 | 1.33 1.33", "Zn2 | 0.83 2.63 0.23 | -0.01 -0.01 0.01 | 0.00 0.00 | 1.33 1.33", "O4 | -0.74 -0.44 -2.08 | 0.01 0.00 -0.05 | 0.03 0.01 | -1.29 -1.30", "Ga1 | 0.78 0.45 -2.49 | 0.01 0.00 -0.01 | 0.00 0.00 | 1.95 1.95", "O5 | 2.32 -0.46 -1.87 | 0.01 0.00 -0.01 | 0.00 0.00 | -1.33 -1.33", "O6 | 0.77 2.23 -1.88 | 0.00 0.00 0.00 | 0.00 0.00 | -1.33 -1.33", "Zn3 | -2.44 0.42 -2.44 | 0.00 0.00 0.03 | 0.02 0.03 | 1.36 1.37", "Zn4 | -0.85 -2.34 -2.44 | 0.01 0.00 0.03 | 0.02 0.02 | 1.36 1.36", "In1 | 0.91 0.53 3.26 | -0.11 -0.07 -0.07 | -0.01 0.00 | 1.98 1.97", "In2 | -2.52 0.51 3.29 | 0.08 -0.04 -0.07 | 0.00 0.00 | 1.99 1.97", "In3 | -0.82 -2.44 3.31 | 0.01 0.10 -0.07 | 0.00 0.00 | 1.99 1.97", "O7 | -0.80 1.42 4.19 | -0.01 0.06 0.05 | -0.05 0.00 | -1.28 -1.31", "O8 | 0.82 -1.40 4.20 | 0.06 -0.04 0.05 | -0.06 0.00 | -1.27 -1.31", "O9 | 2.54 1.47 4.32 | -0.05 -0.03 -0.01 | 0.00 0.00 | -1.32 -1.33"]}, "curves_in_HSE06": {"columns": "x | Q in u½Å | the cell's energy in eV above its own minimum, of v_Ga–v_O(+2) | of v_Ga–v_O(+1). Brackets mark a point that the curve leaves out, as one charge's electrons are changing their state there or before it, and a dash one that wasn't obtained.", "points": ["-1.95 | -5.82 | 2.597 | (4.577)", "-1.43 | -4.25 | 1.397 | (3.148)", "-0.93 | -2.77 | 0.598 | (2.100)", "-0.45 | -1.34 | 0.140 | (1.338)", "0.00 | 0.00 | 0.000 | 0.733", "0.25 | 0.75 | 0.043 | 0.436", "0.50 | 1.49 | 0.173 | 0.202", "0.75 | 2.24 | 0.381 | 0.052", "1.00 | 2.98 | (0.636) | 0.000", "1.41 | 4.21 | (0.849) | 0.155", "1.80 | 5.38 | – | 0.617", "2.19 | 6.54 | – | 1.417", "2.58 | 7.71 | – | 2.621"]}, "host_crystal": {"primitive_cell_Å": ["6.6346 0.0248 0.0275", "-1.6479 2.8543 0.0000", "1.6985 0.9806 8.6074"], "supercell_matrix": [[-2, -3, 1], [0, 3, -1], [-1, -3, -1]], "nearest_image_Å": 13.2, "means_over_directions_in_r²SCAN": {"optical_permittivity": 4.05, "static_permittivity": 11.9, "mean_longitudinal_optical_phonon_meV": 70}, "masses_of_one_band_and_valley_in_HSE06": {"electron": {"density_of_states": 0.25, "harmonic_mean": 0.25}, "hole": {"density_of_states": 2.1, "harmonic_mean": 1.7}}}, "notes_on_the_results": {"notes_with_values_in_HSE06_unless_they_name_another_method": ["This v_Ga–v_O(+2) lies 0.90 eV above the lowest that was found at that charge, which lies on site 3 of O's 4 kinds (2 Ga and 2 Zn at a mean 2.03 Å in the crystal). The level between the two charges' lowest states, which needs a change of site, is at 1.22 eV from the valence band's edge.", "v_Ga–v_O(+2) has opposed moments, and may be a broken-symmetry stand-in for its true spin state.", "v_Ga–v_O(+1) is never the lowest charge (a negative U), by at least 0.17 eV: +2 and 0 are equal at 1.05 eV from the valence band's edge, though their lowest states and its own aren't all on one kind of site.", "In HSE06, DD-r²SCAN and HISS v_Ga–v_O(+1) changes its electronic state on the way to the conduction band, probably as its remaining hole hops to the carrier's atom. Its curve is extended from before that change.", "In r²SCAN a carrier gathered on a few of the host's atoms on relaxing, so there are no values."]}, "run_times": ["HSE06 relaxation and search for lower electronic states in our DFT code, 4 runs (166 atoms): 28 to 59 s each on one H200.", "HSE06 in our DFT code: both charges' relaxations, the points of both curves, and the searches for lower electronic states (166 atoms): 286 s on one H200.", "HSE06 relaxation of the perfect supercell, and band edges in the primitive cell, in our DFT code (168 atoms): 20 s on one H200.", "HSE06 electron–phonon couplings with the band edges in our DFT code (166 atoms): 228 s on one H100.", "DD-r²SCAN in our DFT code: both charges' relaxations, the points of both curves, and the searches for lower electronic states (166 atoms): 461 s on one H100.", "DD-r²SCAN relaxation of the perfect supercell, and band edges in the primitive cell, in our DFT code (168 atoms): 27 s on one H200.", "HISS in our DFT code: both charges' relaxations, the points of both curves, and the searches for lower electronic states (166 atoms): 466 s on one H100.", "HISS relaxation of the perfect supercell, and band edges in the primitive cell, in our DFT code (168 atoms): 41 s on one H200.", "r²SCAN in our DFT code: both charges' relaxations, the points of both curves, and the searches for lower electronic states (166 atoms): 3,242 s on 32 vCPUs (Intel Xeon).", "r²SCAN relaxation of the perfect supercell, and band edges in the primitive cell, in our DFT code (168 atoms): 18 s on 32 vCPUs (AMD EPYC)."]}